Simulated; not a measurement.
{"formula": "Cu2MnAl", "space_group": "Fm-3m", "property": "relaxed structure and ground state", "method": {"name": "r²SCAN", "program": "VASP 6.6.1", "in_general": "The crystal is relaxed with density functional theory in VASP, a plane-wave PAW code, using r²SCAN, a meta-GGA functional, with spin. DFT starts from a learned potential's guess (PET-MAD or PET-OMat) where that lies near the starting structure, and from the starting structure too where the guess goes far. A few collinear magnetic orders are tried wherever a moment survives, and the relaxation keeps the starting symmetry unless such an order lowers it. All this is at 0 K, for perfectly ordered crystals, without zero-point energy, spin–orbit coupling, a Hubbard U or long-range dispersion forces. VASP gives the energies, forces and stresses, and our own optimiser moves the atoms and the cell, with the stress corrected for the finite cutoff.", "caveats": ["In our tests r²SCAN made most magnetic metals' net moments too large, a few by over half. A weak moment can be several times too large, and even a large one may not be real."]}, "notes": ["In our tests r²SCAN made most magnetic metals' net moments too large, a few by over half. A weak moment can be several times too large, and even a large one may not be real."], "structure": {"cell": {"a": 5.903}, "sites": [["Cu", "8c", 0.25, 0.25, 0.25], ["Mn", "4a", 0, 0, 0], ["Al", "4b", 0.5, 0.5, 0.5]], "relaxed_in": "r²SCAN", "starting_structure": "a measured one from the Crystallography Open Database", "before_relaxation": {"space_group": "Fm-3m", "cell": {"a": 5.95}, "sites": [["Cu", "8c", 0.25, 0.25, 0.25], ["Mn", "4a", 0, 0, 0], ["Al", "4b", 0.5, 0.5, 0.5]]}}, "values": {"volume_Å3_per_atom": 12.86, "density_g_per_cm3": 6.75, "formation_energy_eV_per_atom": -0.227, "cohesive_energy_eV_per_atom": 3.88, "band_gap_eV": 0.0, "magnetic_order": "ferromagnetic", "net_spin_moment_μB_per_formula_unit": 3.76, "largest_atomic_spin_moment_μB": 3.73}, "measured": ["Measured at an unlisted temperature: a = 5.950 Å (Wyckoff, The Structure of Crystals, second edition, 1931; COD 5910083). Cells that old were often given in kX units, and so may be 0.2% too short. The relaxed volume is 2.4% smaller."], "notes_on_the_results": {"notes": ["Relaxed Cu₂MnAl: space group Fm-3m, 4 atoms in the primitive cell, 12.86 Å³ per atom, 6.75 g/cm³", "Neighbours: Cu has 4 Mn at 2.56 Å, 4 Al at 2.56 Å and 6 Cu at 2.95 Å. Mn has 8 Cu at 2.56 Å and 6 Al at 2.95 Å. Al has 8 Cu at 2.56 Å and 6 Mn at 2.95 Å.", "Formation energy: −0.227 eV per atom, from fcc Cu (space group Fm-3m), antiferromagnetic δ-Mn (space group Im-3m, lower in r²SCAN than its usual form) and fcc Al (space group Fm-3m).", "Cohesive energy: 3.88 eV per atom, from free atoms. The elements' own are Cu 3.89, Mn 3.23, Al 3.60.", "Magnetism: ferromagnetic, with a net moment of 3.76 μB per formula unit (μ₀M = 0.851 T). The moments within atomic spheres, whose radii are about 0.4 of each atom's shortest bond and so grow with it, are Cu 0.03, Mn 3.73, Al −0.07 μB.", "This is the lowest state found from five collinear starts. On the structure relaxed from parallel spins, rougher runs with fewer k-points give the states these energies in meV per Mn, by the share of Mn–Mn pairs that are opposed: parallel, 0; 1/3 at 4.18 Å and 1/3 at 5.91 Å, +64; 2/3 at 4.18 Å and none at 5.91 Å, +97; half at 4.18 Å and all at 5.91 Å, +181. With each relaxed and with the full k-points, the best other state of short period lies 93 meV per Mn higher. An order that turns over less often, as with two layers up and two down, or unevenly, as with one spin in four, lies closer to parallel spins, at +64 meV per Mn in the rougher runs, but isn't counted as the best other state. The list leaves out further states, from +197 up.", "Band gap (r²SCAN): none, so it is a metal. The density of states at the Fermi level, averaged over about 0.1 eV, is 0.30 per eV per atom. Its spin polarisation is 8%, in favour of the minority spin."]}, "run_times": {"this_calculation": ["VASP, r²SCAN single point, 7 runs (spin-polarised, light settings): from 41 s (4 atoms, 5×5×5 k-mesh) to 15 min (16 atoms, 128 k-points) on 4 vCPUs (AMD EPYC), summing to 37 min.", "VASP, r²SCAN single point (8 atoms, 490 k-points, spin-polarised): 3.1 min on 16 vCPUs (AMD EPYC).", "The learned potential PET-OMat, finite-difference Hessian to precondition DFT's relaxation, 4 runs: from 8 s to 11 s (both of those: 8 atoms) on 4 vCPUs (Intel Xeon), summing to 38 s.", "VASP, r²SCAN relaxation (4 atoms, 7×7×7 k-mesh, spin-polarised, 2 steps): 2.6 min on 4 vCPUs (AMD EPYC).", "VASP, r²SCAN relaxation, 3 runs (spin-polarised): from 2.3 min (4 atoms, 13×13×13 k-mesh, 2 steps) to 8.2 min (8 atoms, 490 k-points, 3 steps) on 16 vCPUs, summing to 18 min.", "VASP, r²SCAN single point with band energies (4 atoms, 13×13×13 k-mesh, bands at 96 k-points, spin-polarised): 89 s on 16 vCPUs (AMD EPYC).", "Together these used 8.7 vCPU-hours."]}}